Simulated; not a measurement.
{"formula": "La6Zn5Ga", "space_group": "Cmmm", "property": "orbital make-up of the electronic states", "method": {"name": "r²SCAN, with Löwdin's projections of the states", "program": "our DFT code", "known_error": "In our tests on 61 crystals, our DFT code and VASP agreed within 0.05 eV on a centre and 1 point on a share nine times in ten, but another choice of orbitals often changes a share by 10 to 60% of itself, and typically moves a centre by 0.1 eV, or by 0.3 for an early metal's d and 0.7 for a metal's p."}, "notes": ["Our DFT code projects the states on free atoms' orbitals, made orthogonal by Löwdin's method, and our own script averages over energy, so counts and shares are approximate.", "A shell's centre is the mean energy of the middle 80% of its filled states, over all its element's atoms, and its marks are the means around their 10% and 90% points. Its count includes its share of the bonds, so a formally empty shell has one too.", "In our tests against measurement (in arXiv:1505.05245 and arXiv:2007.11150), r²SCAN put the d states of Zn and Cd 1.6 to 3.2 eV too high.", "Energies are from the Fermi level, and states are counted down to −12 eV, or −17 for La 5d, Zn 3d, Ga 4s and Ga 4p. A shell may have gaps between its marks, so its centre is a mean and needn't be a level. Weight in a distant band can pull a mark far out, and the centre too.", "Densities of states are of both spins, and are converged to about 5%, except beside narrow peaks and in dips. Those at the Fermi level are averaged over about 0.1 eV, so beside a steep edge they take in its tail.", "The rest of the states lies in shells that aren't named, such as most elements' outer s, or in no orbital, as between the atoms. Most metals' empty p shells aren't projected on, so their neighbours' counts and shares take in part of that weight.", "The d shell of La is wide enough to take in part of the neighbours' states, so its weight in the filled states and at the Fermi level can be too high.", "The f shell of La is empty in the free atom, so its count is mixed in from other states, and its weight in the filled states and at the Fermi level depends much on the projection."], "values": {"filled_shells": {"La 5d": {"electrons_per_atom": 2.6, "centre_eV": -1.6, "lower_mark_eV": -4.6, "upper_mark_eV": -0.2}, "La 4f": {"electrons_per_atom": 0.2, "centre_eV": -0.95, "lower_mark_eV": -3.8, "upper_mark_eV": -0.1}, "Zn 3d": {"electrons_per_atom": 9.9, "centre_eV": -7.2, "lower_mark_eV": -7.3, "upper_mark_eV": -7.1}, "Ga 4s": {"electrons_per_atom": 1.2, "centre_eV": -5.89, "lower_mark_eV": -6.4, "upper_mark_eV": -4.2}, "Ga 4p": {"electrons_per_atom": 2.1, "centre_eV": -1.36, "lower_mark_eV": -3.1, "upper_mark_eV": -0.4}}, "states_at_the_fermi_level_per_eV_per_atom": 1.05, "mean_states_per_eV_per_atom_in_ranges_from_the_fermi_level": {"−1.5 to 0 eV": 0.82, "−0.3 to 0 eV": 0.94, "0 to 0.3 eV": 1.12, "0 to 1.5 eV": 1.05}, "shares_at_the_fermi_level_percent": {"La 5d": 70, "La 4f": 7, "Ga 4p": 6, "Zn 3d": 1, "the rest": 15}, "states_at_the_fermi_level_per_eV_per_atom_of_its_element": {"La 5d": 1.47, "La 4f": 0.15, "Zn 3d": 0.019, "Ga 4s": 0.038, "Ga 4p": 0.77}}, "structure": {"cell": {"a": 5.313, "b": 15.937, "c": 7.522}, "sites": [["La", "4k", 0, 0, 0.2542], ["La", "8n", 0, 0.3341, 0.2519], ["Zn", "2b", 0.5, 0, 0], ["Zn", "4i", 0, 0.1672, 0], ["Zn", "4j", 0, 0.1698, 0.5], ["Ga", "2c", 0.5, 0, 0.5]], "relaxed_in": "r²SCAN", "starting_structure": "a calculated one from the Alexandria database"}, "ground_state": {"method": "r²SCAN", "program": "our DFT code", "energy_above_hull_meV_per_atom": 13, "magnetic_order": "none"}, "notes_on_the_results": {"notes": ["Within 1.5 eV of the Fermi level the density of states, per eV and atom and averaged over about 0.1 eV, is highest (2.03) at +1.15 eV. Within 1.5 eV of the Fermi level it is lowest (0.21) at +0.55 eV."]}, "run_times": {"this_property": ["Our DFT code, r²SCAN single point with density of states (12 atoms, 245 k-points, 1,521-point k-mesh for the density of states): 99 s on 16 vCPUs (AMD EPYC)."]}}